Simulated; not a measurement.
{"formula": "C8H19AlCl2N2", "space_group": "P2_1", "property": "refractive index and optical absorption", "method": {"name": "r²SCAN+rVV10 by independent particles, moved to HSE06's gap, without excitons, local fields, phonons or spin–orbit coupling", "program": "dft", "known_error": "In our tests on three crystals of molecules or rare-gas atoms the refractive index was 6 to 9% too high, partly because their relaxed cells are denser than the measured ones."}, "notes": ["The onsets rest on HSE06's gap, which is too narrow in such crystals, and leave out excitons, which lower a real edge and so take back much of that error, or reverse it. In our two tests, that gap lay 0.3 and 0.4 eV above the measured edge of absorption.", "The remaining notes are on the crystal's structure and ground state.", "In a crystal of molecules, the gap in r²SCAN+rVV10 was typically 35 to 45% narrower than by G₀W₀ in our tests."], "values": {"refractive_index_at_long_wavelengths": 1.6, "electronic_permittivity": 2.55, "refractive_index_at_589_nm": 1.61, "refractive_index_at_589_nm_by_polarisation": {"nearly perpendicular to the bc plane": 1.6, "along b": 1.61, "at 7° from c": 1.62}, "birefringence_at_long_wavelengths": 0.013, "birefringence_at_589_nm": 0.015, "abbe_number": 59, "onset_of_direct_absorption_at_1_per_μm_eV": 5.68, "onset_above_band_gap_eV": 0.29, "onset_of_direct_absorption_at_10_per_μm_eV": 7.94, "direct_absorption_at_589_nm_per_μm": 0, "efficiency_of_an_ideal_solar_cell_0.5_μm_thick_by_direct_absorption_percent": 0.0}, "structure": {"cell": {"a": 7.052, "b": 9.007, "c": 9.906, "beta": 108.39}, "sites": [["N", "2a", 0.0734, 0, 0.275], ["N", "2a", 0.2115, 0.3309, 0.9061], ["H", "2a", 0.0824, 0.2409, 0.4613], ["H", "2a", 0.0966, 0.9803, 0.5593], ["H", "2a", 0.15, 0.6626, 0.736], ["H", "2a", 0.1808, 0.4967, 0.6509], ["H", "2a", 0.192, 0.2819, 0.328], ["H", "2a", 0.2134, 0.2547, 0.7044], ["H", "2a", 0.2381, 0.5549, 0.9653], ["H", "2a", 0.2417, 0.1145, 0.8345], ["H", "2a", 0.2481, 0.1802, 0.0747], ["H", "2a", 0.2594, 0.3705, 0.1238], ["H", "2a", 0.2565, 0.8469, 0.5193], ["H", "2a", 0.3447, 0.2589, 0.5068], ["H", "2a", 0.359, 1.0029, 0.6266], ["H", "2a", 0.4236, 0.4923, 0.8914], ["H", "2a", 0.4455, 0.2361, 0.8434], ["H", "2a", 0.4654, 0.2877, 0.084], ["H", "2a", 0.4407, 0.0992, 0.2845], ["H", "2a", 0.4466, 0.9124, 0.3425], ["H", "2a", 0.4427, 0.5532, 0.5344], ["Al", "2a", 0.0825, 0.8439, 0.1642], ["C", "2a", 0.1305, 0.5418, 0.7374], ["C", "2a", 0.2111, 0.2185, 0.4254], ["C", "2a", 0.2361, 0.9654, 0.5346], ["C", "2a", 0.2329, 0.0526, 0.4003], ["C", "2a", 0.2648, 0.4875, 0.8814], ["C", "2a", 0.2831, 0.2272, 0.8161], ["C", "2a", 0.3026, 0.2896, 0.0574], ["C", "2a", 0.431, 0.0282, 0.3713], ["Cl", "2a", 0.1802, 0.8734, 0.9808], ["Cl", "2a", 0.2077, 0.6371, 0.2604]], "relaxed_in": "r²SCAN+rVV10", "starting_structure": "a measured one from the Crystallography Open Database"}, "ground_state": {"method": "r²SCAN+rVV10", "program": "dft", "energy_above_hull_meV_per_atom": 115, "magnetic_order": "none"}, "notes_on_the_results": {"notes": ["Every transition is moved up by 0.94 eV, which makes the least direct gap 5.46 eV, as in HSE06. The band gap in HSE06 is 5.38 eV, and without phonons nothing is absorbed between the two.", "The transition across r²SCAN+rVV10's least direct gap, at Γ, is weak: its Kane energy 2|p|²/m is 0.05 eV, as a mean over polarisations. The first transition at that point whose mean Kane energy is 1 eV or more lies 2.30 eV higher.", "Some polarisation reaches 1 per μm at 5.57 eV, and at 6.00 eV all of them do, a spread of 0.42 eV. The first polarisation lies along b and the last nearly perpendicular to the bc plane, 90° apart."]}, "run_times": {"this_property": ["HSE06 single point with band energies (64 atoms, 12 k-points, bands at 6 k-points): 29 s on 16 vCPUs (AMD EPYC).", "r²SCAN+rVV10 single point with independent-particle optics (64 atoms, 36 k-points, 227 bands, k·p interpolation between the k-points): 39 s on 16 vCPUs (AMD EPYC).", "r²SCAN+rVV10 single point with independent-particle optics (64 atoms, 36 k-points, 1 k-point for the optics, 102 empty bands): 42 s on 16 vCPUs (AMD EPYC).", "Together these used 29 vCPU-minutes."]}}